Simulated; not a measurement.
{"series": "Capture at the levels of Sr_Hf–W_Hf in monoclinic HfO₂", "what_changes": "the charge", "about": "These values are gathered from the members' own records, and the series may have further members that aren't given here. A pair of members is compared in the methods that have both. The methods disagree on it if two put it in opposite orders, each by more than any stated margin, and it's otherwise too close to tell if one is within that margin. Signs are counted likewise. A percentage is null where the mean size is within the margin. Agreement between methods doesn't show that they're right.", "quantities": [{"quantity": "the level above the valence band, in eV", "methods_and_checks": ["DFT, in supercells of 120 to 224 sites, with the screened hybrid HSE06, r²SCAN with 1/ε∞ of exact exchange (DD-r²SCAN), the middle-range hybrid HISS and plain r²SCAN. Each has its own band edges and its own curves, along the line between the two charges' minima. A small v is a vacancy. HSE06's levels passed their lab check, missing 55 measured ones, mostly in Si, Ge and GaN, by 0.13 eV on average (10% of the gap), while HISS's and r²SCAN's failed it. HSE06's differences within a host missed by 0.14 eV, nearly their own mean size, its only three in oxides were about 0.4 eV too shallow, and no gate oxide or silicon nitride was checked."], "members": [{"member": "(+2/+1)", "note": "+1 is never the stable charge. Its own record has further notes. It's outside the gap in r²SCAN.", "HSE06": 0.87, "DD-r²SCAN": 1.16, "HISS": 1.44, "r²SCAN": -0.13}, {"member": "(0/-1)", "HSE06": 3.36, "DD-r²SCAN": 3.69, "HISS": 3.72, "r²SCAN": 2.73}, {"member": "(-1/-2)", "HSE06": 4.02, "DD-r²SCAN": 4.32, "HISS": 4.46, "r²SCAN": 3.32}, {"member": "(-2/-3)", "note": "Its own record has further notes. It's outside the gap in r²SCAN.", "HSE06": 5.56, "DD-r²SCAN": 5.95, "HISS": 6.17, "r²SCAN": 4.8}], "agreement": {"margin": 0.03, "all methods": {"on_each_pair's_order": {"agree": 6, "disagree": 0}}, "DD-r²SCAN against HSE06": {"on_each_member's_sign": {"agree": 4, "disagree": 0}, "on_each_pair's_order": {"agree": 6, "disagree": 0}, "mean_difference": 0.328, "mean_absolute_difference_as_percent_of_the_mean_size": 9.5, "mean_absolute_difference_in_changes_between_members_as_percent_of_their_mean_size": 2.2}, "HISS against HSE06": {"on_each_member's_sign": {"agree": 4, "disagree": 0}, "on_each_pair's_order": {"agree": 6, "disagree": 0}, "mean_difference": 0.495, "mean_absolute_difference_as_percent_of_the_mean_size": 14.3, "mean_absolute_difference_in_changes_between_members_as_percent_of_their_mean_size": 6.0}, "r²SCAN against HSE06": {"on_each_pair's_order": {"agree": 6, "disagree": 0}, "mean_difference": -0.772, "mean_absolute_difference_as_percent_of_the_mean_size": 22.4, "mean_absolute_difference_in_changes_between_members_as_percent_of_their_mean_size": 7.9}}}, {"quantity": "the mean of the two charges' relaxation energies, in eV", "methods_and_checks": ["DFT, in supercells of 120 to 224 sites, with the screened hybrid HSE06, r²SCAN with 1/ε∞ of exact exchange (DD-r²SCAN), the middle-range hybrid HISS and plain r²SCAN. Each has its own band edges and its own curves, along the line between the two charges' minima. A small v is a vacancy. These missed their lab check: 20 in HSE06, mostly in GaN, were too large by 0.17 eV on average (53% of their mean), as an offset and not a factor, though changes within a host were good to 28%."], "members": [{"member": "(+2/+1)", "note": "+1 is never the stable charge. Its own record has further notes. HSE06's, DD-r²SCAN's, HISS's and r²SCAN's rest on an extended curve.", "HSE06": 2.81, "DD-r²SCAN": 2.93, "HISS": 3.04}, {"member": "(0/-1)", "HSE06": 0.95, "HISS": 1.03, "r²SCAN": 0.87}, {"member": "(-1/-2)", "HSE06": 0.95, "HISS": 1.03}, {"member": "(-2/-3)", "note": "Its own record has further notes. HSE06's, DD-r²SCAN's and r²SCAN's rest on an extended curve.", "HSE06": 1.29, "DD-r²SCAN": 1.36, "HISS": 1.39, "r²SCAN": 1.19}]}, {"quantity": "the classical barrier to capturing an electron, in eV, where the level is in the gap and the curves give one under 2.5", "methods_and_checks": ["DFT, in supercells of 120 to 224 sites, with the screened hybrid HSE06, r²SCAN with 1/ε∞ of exact exchange (DD-r²SCAN), the middle-range hybrid HISS and plain r²SCAN. Each has its own band edges and its own curves, along the line between the two charges' minima. A small v is a vacancy. These missed their lab check: half of 16 in HSE06 were 0.12 to 2.3 eV where the measured activation energy is under 0.09, so a high one doesn't show that the real capture is slow."], "members": [{"member": "(+2/+1)", "note": "+1 is never the stable charge. Its own record has further notes. HSE06's is 0.0 to 0.3, by where the extension begins. HISS's rests on an extended curve.", "HISS": 0.01}, {"member": "(0/-1)", "note": "DD-r²SCAN's and r²SCAN's rest on an extended curve."}, {"member": "(-1/-2)", "r²SCAN": 0.05}, {"member": "(-2/-3)", "note": "Its own record has further notes. DD-r²SCAN's rests on an extended curve."}]}, {"quantity": "the classical barrier to capturing a hole, in eV, where the level is in the gap and the curves give one under 2.5", "methods_and_checks": ["DFT, in supercells of 120 to 224 sites, with the screened hybrid HSE06, r²SCAN with 1/ε∞ of exact exchange (DD-r²SCAN), the middle-range hybrid HISS and plain r²SCAN. Each has its own band edges and its own curves, along the line between the two charges' minima. A small v is a vacancy. These missed their lab check: half of 16 in HSE06 were 0.12 to 2.3 eV where the measured activation energy is under 0.09, so a high one doesn't show that the real capture is slow."], "members": [{"member": "(+2/+1)", "note": "+1 is never the stable charge. Its own record has further notes."}, {"member": "(0/-1)"}, {"member": "(-1/-2)", "note": "HSE06's is over 2.5. r²SCAN's rests on an extended curve."}, {"member": "(-2/-3)", "note": "Its own record has further notes. HSE06's is over 2.5."}]}]}